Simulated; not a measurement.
{"formula": "Ti3TaZn", "space_group": "C2/m", "property": "Bader charges", "method": {"name": "r²SCAN, with Bader's analysis of the density", "program": "our DFT code", "known_error": "In our tests on over 100 crystals, our DFT code's and VASP's mean charges of an element differed by 0.01 e in the median, and by about 0.3 e at most, in perchlorates, where our DFT code's match a calculation with all the electrons."}, "notes": ["Sites are numbered by element in the order of the structure's list, and are given only where an element's atoms differ by 0.05 e or more.", "A Bader charge is not an oxidation state: in a salt it's usually smaller, and in an alloy it also counts how the atoms share the space.", "Our own script averages the atoms' charges, and gives any maximum of the density on a bond between two like atoms of a non-metal or metalloid to those atoms.", "Electrons between the atoms, as in an electride, count as an atom's unless the density has a maximum there.", "The values leave out spin–orbit coupling.", "The remaining notes are on the crystal's structure and ground state.", "r²SCAN can give a metal moments that are too large, or that the real one lacks, and can choose the wrong order."], "values": {"mean_charges_e": {"Ti": 0.77, "Ta": -1.17, "Zn": -1.14}, "charges_of_unlike_sites_e": {"Ti1": 0.77, "Ti2": 0.81, "Ti3": 0.73}, "mean_basin_volumes_Å3": {"Ti": 13.3, "Ta": 24.5, "Zn": 19.8}}, "structure": {"cell": {"a": 9.922, "b": 4.636, "c": 7.702, "beta": 107.99}, "sites": [["Ti", "4i", 0.048, 0, 0.3468], ["Ti", "4i", 0.2518, 0, 0.758], ["Ti", "4i", 0.4328, 0, 0.1428], ["Ta", "4i", 0.3509, 0, 0.4531], ["Zn", "4i", 0.1358, 0, 0.0507]], "relaxed_in": "r²SCAN", "starting_structure": "a calculated one from the Alexandria database"}, "ground_state": {"method": "r²SCAN", "program": "our DFT code", "energy_above_hull_meV_per_atom": 67, "magnetic_order": "antiferromagnetic"}, "run_times": {"this_property": ["Our DFT code, r²SCAN single point with Bader charges (20 atoms, 288 k-points, spin-polarised): 60 s on 16 vCPUs (AMD EPYC)."]}}